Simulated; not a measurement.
{"material": "amorphous SiO₂/largely crystalline HfO₂ with an oxide layer of Bi, at 3.6×10¹⁴ cations/cm²", "family": "thinner and thicker dipole layers between amorphous silica and largely crystalline hafnia", "design": {"dopant": "Bi", "codopant": null, "share": 50, "cations": 4}, "added_cations_1e14_per_cm2": {"Bi": 3.63}, "method": "Learned potentials made this structure. NEP89 quenched the two films, and PET-MAD relaxed them, and then, with every mass set to 25 u, melted the middle of the stack at 5000 K, held it at 3200 K for 4.5 ps, cooled it to 1400 K in 9 ps and then to 100 K, and relaxed it. r²SCAN at 500 eV (PAW, Γ point, dipole correction) then relaxed it for up to 12 steps, towards 0.12 eV/Å. Atoms tagged 0 stayed where the potentials put them, and those tagged 2 moved as one body. The undoped stacks' and crystalline oxides' values were calculated beforehand in the DFT code, with the same PAW files. A threshold shift is the vacuum step of a blank, which is the same stack with a layer of HfO₂, less this stack's. The blank's layer has as many cations as this one. What HSE06 adds to the blank is taken from a blank with eight. No cell was tested for whether bonds still join the silica to the hafnia.", "check_against_measurements": "At this dose the method failed its check. With La, Al and Y, mean shifts from the blank were 0.165 V off, where predicting no shift gives 0.166, though the three came out in the measured order. From the stack with no layer, which wasn't the check's zero, they were 0.05 V off. The measured values were interpolated or scaled from other doses, and the other elements and quantities are unchecked at this one. No measured shift was compared for Bi.", "limits": "There is no silicon channel, gate metal or fixed charge, and the layer was put at the interface by hand. The potentials have no explicit long-range electrostatics. PET-MAD's energies favour large dipoles more than r²SCAN's do, so it probably exaggerates differences between layers. The slab's free faces can set its gap. The melt's height is fixed by an assumed volume for each oxide, which the added thickness mostly repeats.", "note": "This is one small glass. Its step scatters from glass to glass by 0.6 to 1.2 V, depending on the layer, so only the mean of many is a prediction. A state's shares are as the DFT code divides it among the atoms, and another division would give other shares.", "zero_of_the_shifts": "The blank only adds HfO₂ to HfO₂, which should shift nothing, yet its vacuum step lies 0.21 ± 0.05 V from that of the stack with no layer, for an unknown cause. So the zero of these shifts is unsure by about that much, and those from the blank were mostly more negative than the measured ones.", "threshold_shift_of_all_cells_V": {"mean": -0.483, "standard_error": 0.069, "cells": 128, "mean_from_the_stack_with_no_layer": -0.269}, "r2SCAN": {"vacuum_step_hafnia_less_silica_eV": -1.059, "slab_gap_eV": 3.344, "highest_filled_state_shares": {"O": 0.87, "Si": 0.01, "Hf": 0.03, "Bi": 0.09}, "lowest_empty_state_shares": {"O": 0.43, "Si": 0.04, "Hf": 0.0, "Bi": 0.53}, "threshold_shift_V": -0.483, "largest_force_left_eV_per_angstrom": 0.079, "dopants": {"Bi": {"effective_coordination_number": 3.17, "oxygen_bond_angstrom": 2.156, "share_of_its_oxygens_on_Si": 0.57, "share_of_its_oxygens_on_Hf": 0.43}}, "Si_O_Si_bridges": 42, "oxygens_on_one_Si": 12, "O_O_bonds": 0}, "structure_from_the_learned_potentials": {"cell_angstrom": [10.5, 10.5, 28.0], "elements": "O Si Si Si O O O Si O O O O O O O Si O O Si Si O O Si O O Si O O Si O Si O Si O Si O O O Si O O O O O Si Si O O O Si O O O O Si O O Si O O O O O Si O Si O Si Si Si O O O O O Hf O Hf O O Hf Hf Hf Hf Hf O O O Hf O O O O Hf O Hf O O O O O O O O O O O O O Hf O Hf Hf O Hf Hf O O O O Hf Hf O O O Hf O O Hf O Hf Hf Hf O O O Hf O O O O Hf O O Bi O Bi O O Bi Bi O O O", "tags": "1110101001101010110001001000111010000111111011110110101010000101001110101111211111112121212222212212122212221221222111112111222111222211221221211111111111", "positions_angstrom": [[2.056, 7.443, 9.314], [6.997, 9.515, 10.382], [3.088, 7.188, 13.39], [6.634, 8.382, 7.412], [6.926, 0.098, 17.321], [3.826, 2.789, 8.727], [6.783, 0.606, 10.425], [9.465, 2.589, 8.18], [0.504, 2.255, 7.716], [8.406, 9.047, 10.886], [1.666, 6.838, 12.771], [0.215, 10.23, 7.674], [5.946, 8.587, 11.233], [9.564, 5.928, 5.993], [3.547, 10.256, 10.861], [0.152, 10.073, 6.038], [0.46, 2.468, 12.095], [6.372, 3.222, 10.935], [8.408, 1.641, 5.743], [4.251, 2.934, 7.188], [5.741, 6.997, 7.414], [2.785, 0.791, 13.158], [5.97, 5.375, 7.335], [7.142, 5.053, 6.271], [6.293, 5.926, 11.189], [5.689, 0.572, 6.005], [8.088, 7.968, 6.869], [10.138, 7.206, 8.303], [0.563, 2.487, 10.528], [10.181, 5.094, 13.219], [5.846, 4.626, 10.304], [8.391, 1.663, 7.378], [3.201, 3.451, 10.061], [6.766, 9.087, 8.854], [2.854, 0.858, 6.051], [1.548, 0.157, 5.379], [4.211, 0.313, 5.335], [1.202, 1.078, 9.89], [0.486, 7.408, 9.698], [4.722, 0.564, 15.384], [4.202, 4.724, 10.307], [9.79, 10.345, 12.715], [1.598, 3.689, 9.996], [4.683, 4.481, 6.888], [9.727, 9.008, 11.798], [2.758, 4.994, 15.288], [6.231, 7.229, 13.583], [9.571, 2.548, 9.803], [3.076, 2.492, 6.126], [6.587, 1.739, 11.594], [0.096, 6.218, 10.75], [6.43, 4.784, 8.771], [0.33, 8.792, 10.604], [9.149, 4.119, 7.784], [5.763, 7.174, 12.081], [2.651, 0.53, 7.661], [3.197, 8.596, 14.177], [9.586, 7.378, 6.77], [9.504, 0.503, 5.345], [8.792, 3.213, 5.344], [6.974, 1.133, 5.155], [3.406, 2.417, 11.246], [6.045, 9.573, 6.5], [3.731, 0.995, 11.907], [5.433, 1.809, 7.042], [8.686, 4.574, 6.29], [7.863, 1.698, 12.584], [8.497, 0.498, 13.52], [0.146, 6.367, 12.394], [1.196, 0.878, 8.295], [5.284, 1.195, 12.388], [10.424, 8.464, 5.872], [6.389, 2.537, 17.129], [7.461, 9.776, 13.646], [1.366, 2.579, 19.212], [6.44, 3.794, 18.693], [10.098, 1.253, 21.03], [3.124, 3.785, 18.653], [4.88, 7.749, 19.175], [6.7, 5.382, 17.445], [1.264, 1.193, 17.465], [1.081, 6.671, 17.414], [10.123, 9.2, 18.677], [6.522, 9.072, 18.575], [6.598, 5.032, 22.419], [1.531, 5.05, 18.642], [4.849, 8.984, 22.783], [4.739, 5.044, 19.004], [4.849, 7.616, 21.313], [1.185, 0.857, 15.493], [3.094, 3.782, 20.833], [6.598, 6.5, 21.024], [10.101, 3.781, 20.836], [10.097, 5.03, 22.422], [3.096, 1.252, 21.028], [8.401, 1.8, 16.783], [4.845, 3.735, 22.783], [1.35, 8.981, 22.785], [6.126, 7.926, 16.916], [10.097, 6.5, 21.028], [3.051, 7.478, 17.321], [1.35, 3.734, 22.795], [1.347, 0.923, 22.845], [8.348, 0.927, 22.844], [8.808, 1.096, 14.976], [8.344, 6.179, 22.842], [6.605, 3.779, 20.836], [4.849, 0.925, 22.837], [4.858, 2.515, 19.179], [4.848, 2.366, 21.312], [6.605, 9.029, 20.83], [10.273, 3.898, 18.697], [1.347, 7.615, 21.31], [1.347, 6.177, 22.843], [8.348, 7.618, 21.311], [2.828, 10.459, 14.919], [8.353, 2.989, 18.984], [9.672, 0.443, 17.8], [10.431, 8.208, 17.01], [1.295, 7.803, 19.217], [10.098, 10.278, 22.416], [3.037, 9.072, 18.678], [1.376, 5.749, 15.681], [3.652, 4.866, 16.687], [3.1, 6.501, 21.028], [6.6, 10.281, 22.415], [10.1, 9.03, 20.829], [1.394, 10.3, 18.955], [4.874, 1.136, 17.336], [8.317, 8.271, 19.122], [1.347, 2.368, 21.319], [8.35, 2.37, 21.317], [3.097, 10.277, 22.414], [8.353, 3.735, 22.794], [8.406, 3.65, 15.808], [9.704, 5.567, 17.694], [3.097, 5.03, 22.42], [6.601, 1.252, 21.025], [4.795, 10.248, 18.806], [4.85, 6.177, 22.845], [8.351, 8.984, 22.786], [4.828, 6.441, 17.564], [3.097, 9.029, 20.828], [2.394, 3.666, 14.474], [0.332, 3.19, 14.062], [4.076, 7.231, 12.02], [5.953, 9.05, 14.866], [3.095, 2.275, 17.314], [3.655, 6.023, 14.362], [3.764, 8.462, 9.91], [8.319, 5.638, 16.045], [10.384, 2.736, 17.103], [9.722, 7.681, 12.735], [2.963, 10.24, 17.021]]}, "structure_after_r2SCAN": {"cell_angstrom": [10.5, 10.5, 28.0], "elements": "O Si Si Si O O O Si O O O O O O O Si O O Si Si O O Si O O Si O O Si O Si O Si O Si O O O Si O O O O O Si Si O O O Si O O O O Si O O Si O O O O O Si O Si O Si Si Si O O O O O Hf O Hf O O Hf Hf Hf Hf Hf O O O Hf O O O O Hf O Hf O O O O O O O O O O O O O Hf O Hf Hf O Hf Hf O O O O Hf Hf O O O Hf O O Hf O Hf Hf Hf O O O Hf O O O O Hf O O Bi O Bi O O Bi Bi O O O", "tags": "1110101001101010110001001000111010000111111011110110101010000101001110101111211111112121212222212212122212221221222111112111222111222211221221211111111111", "positions_angstrom": [[2.099, 7.351, 9.24], [7.082, 9.443, 10.384], [3.112, 7.032, 13.344], [6.634, 8.382, 7.412], [6.79, -0.144, 17.056], [3.826, 2.789, 8.727], [6.944, 0.541, 10.43], [9.465, 2.589, 8.18], [0.504, 2.255, 7.716], [8.505, 8.894, 10.774], [1.726, 6.656, 12.663], [0.215, 10.23, 7.674], [6.028, 8.51, 11.232], [9.564, 5.928, 5.993], [3.714, 10.207, 10.548], [0.152, 10.073, 6.038], [0.468, 2.398, 12.091], [6.398, 3.161, 10.889], [8.408, 1.641, 5.743], [4.251, 2.934, 7.188], [5.741, 6.997, 7.414], [2.809, 0.434, 12.897], [5.97, 5.375, 7.335], [7.142, 5.053, 6.271], [6.338, 5.855, 11.223], [5.689, 0.572, 6.005], [8.088, 7.968, 6.869], [10.138, 7.206, 8.303], [0.565, 2.462, 10.529], [10.132, 5.037, 13.147], [5.869, 4.583, 10.311], [8.391, 1.663, 7.378], [3.212, 3.414, 10.079], [6.766, 9.087, 8.854], [2.854, 0.858, 6.051], [1.548, 0.157, 5.379], [4.211, 0.313, 5.335], [1.197, 1.058, 9.888], [0.537, 7.363, 9.661], [4.6, 0.453, 15.215], [4.224, 4.677, 10.351], [9.812, 10.317, 12.594], [1.61, 3.667, 10.026], [4.683, 4.481, 6.888], [9.808, 8.951, 11.723], [2.716, 4.806, 15.149], [6.257, 7.178, 13.617], [9.575, 2.542, 9.801], [3.076, 2.492, 6.126], [6.629, 1.685, 11.554], [0.09, 6.181, 10.694], [6.43, 4.784, 8.771], [0.451, 8.748, 10.571], [9.149, 4.119, 7.784], [5.825, 7.121, 12.103], [2.651, 0.53, 7.661], [3.156, 8.401, 14.184], [9.586, 7.378, 6.77], [9.504, 0.503, 5.345], [8.792, 3.213, 5.344], [6.974, 1.133, 5.155], [3.415, 2.322, 11.21], [6.045, 9.573, 6.5], [3.783, 0.846, 11.721], [5.433, 1.809, 7.042], [8.686, 4.574, 6.29], [7.882, 1.706, 12.577], [8.504, 0.418, 13.398], [0.166, 6.292, 12.338], [1.196, 0.878, 8.295], [5.307, 1.089, 12.278], [10.424, 8.464, 5.872], [6.269, 2.331, 16.999], [7.444, 9.711, 13.405], [1.228, 2.409, 19.04], [6.303, 3.623, 18.531], [9.959, 1.088, 20.859], [2.993, 3.626, 18.497], [4.759, 7.582, 19.008], [6.57, 5.19, 17.27], [1.134, 1.022, 17.293], [0.948, 6.498, 17.232], [9.994, 9.022, 18.502], [6.386, 8.883, 18.407], [6.459, 4.867, 22.248], [1.394, 4.881, 18.463], [4.711, 8.819, 22.612], [4.618, 4.882, 18.86], [4.711, 7.451, 21.142], [1.126, 0.785, 15.296], [2.955, 3.617, 20.662], [6.459, 6.335, 20.853], [9.963, 3.616, 20.665], [9.959, 4.866, 22.251], [2.957, 1.087, 20.857], [8.279, 1.644, 16.65], [4.706, 3.57, 22.612], [1.212, 8.816, 22.614], [5.998, 7.735, 16.764], [9.958, 6.335, 20.858], [2.922, 7.282, 17.181], [1.211, 3.569, 22.624], [1.208, 0.758, 22.674], [8.209, 0.762, 22.673], [8.774, 0.898, 14.9], [8.206, 6.014, 22.671], [6.466, 3.614, 20.665], [4.71, 0.76, 22.666], [4.717, 2.349, 19.011], [4.71, 2.201, 21.141], [6.467, 8.864, 20.659], [10.145, 3.734, 18.529], [1.209, 7.45, 21.139], [1.208, 6.012, 22.672], [8.21, 7.453, 21.14], [2.742, 10.313, 14.739], [8.224, 2.823, 18.81], [9.546, 0.276, 17.652], [10.302, 8.042, 16.827], [1.148, 7.626, 19.038], [9.959, 10.113, 22.245], [2.906, 8.895, 18.5], [1.326, 5.564, 15.517], [3.559, 4.654, 16.566], [2.961, 6.336, 20.857], [6.462, 10.116, 22.244], [9.961, 8.865, 20.658], [1.267, 10.122, 18.777], [4.721, 0.983, 17.188], [8.184, 8.106, 18.953], [1.208, 2.203, 21.148], [8.211, 2.205, 21.146], [2.958, 10.112, 22.244], [8.214, 3.57, 22.623], [8.251, 3.467, 15.638], [9.574, 5.391, 17.494], [2.958, 4.865, 22.249], [6.463, 1.087, 20.854], [4.673, 10.078, 18.628], [4.711, 6.012, 22.674], [8.213, 8.819, 22.615], [4.703, 6.263, 17.404], [2.958, 8.864, 20.657], [2.348, 3.482, 14.337], [0.254, 3.114, 14.029], [4.139, 7.177, 12.014], [6.042, 9.073, 14.835], [2.96, 2.106, 17.164], [3.671, 5.826, 14.275], [3.854, 8.276, 9.858], [8.166, 5.46, 15.852], [10.253, 2.576, 16.939], [9.838, 7.663, 12.713], [2.835, 10.06, 16.846]]}, "run_times": ["melt and quench of 2 cells with the learned potential PET-MAD, 64 runs (154 atoms): 1,754 to 5,091 s each on 4 vCPUs (AMD EPYC, Intel Xeon).", "r²SCAN relaxation, 128 runs (154 atoms): 95 to 1,143 s each on 16 vCPUs (AMD EPYC, Intel Xeon).", "HSE06 single point, 4 runs (154 atoms): 344 to 1,081 s each on 16 vCPUs (AMD EPYC, Intel Xeon)."]}